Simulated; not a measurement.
{"material": "amorphous Nb₅₁Ti₂₇La₂₂ oxide", "family": "optical oxide films and glasses", "design": {"base": "Nb", "second": "Ti", "second_percent": 27, "third": "La", "third_percent": 22, "fourth": null, "fourth_percent": 0}, "nominal_atomic_percent": {"La": 7.0, "Nb": 16.22, "O": 68.2, "Ti": 8.59}, "method": "The learned potential PET-MAD-S 1.6 cooled 6 melts of about 101 atoms (starting temperature 3400 to 4400 K) at 75 to 97 K/ps, with its pressure corrected to DFT's, to 45% of their starting temperature, and then to 300 K in a few ps. r²SCAN+rVV10 then relaxed each glass's atoms and volume at 0 K. Springs kept the hot anions from pairing. So fast a quench leaves more disorder than a real glass has, and the composition may really crystallise or unmix. VASP then calculated the cells in r²SCAN+rVV10 at one k-point, without spin. A cell counts as relaxed if no force is over 0.15 eV/Å. A learned potential proposes how the ions follow a strain or a field, and directions in which it slides are pinned. That can leave one cell's modulus a fifth too high. The moduli are Voigt's averages, an upper bound. Neighbours are counted within 1.32 times the cation's usual distance to its three nearest anions, and their means are over the cations. The mean bond length averages each kind of bond's median. The formation energy is from the elements' crystals and molecules, whose runs had their own cutoff and k-meshes, with no correction. The electrons' responses are plain r²SCAN's. The spectrum is of independent electrons on a finer mesh, with the empty bands raised by HSE06's shift. Tauc's line is fitted where α is 30,000 to 200,000 per cm, and no gap is given where it ends well below the cells' lowest transitions. The index is at 633 nm, from ε∞ in a finite field, with that spectrum's dispersion.", "check_against_measurements": {"summary": "Against measurements on dense films and bulk glasses of oxides and oxynitrides, this method's mean error, and its root-mean-square error in a change, were: density 1% low and 5% (45 cases); Young's modulus 18% low and 21% (29 cases); index 1% high and 3% (34 cases); dielectric constant κ 3% low and 37% (76 cases); Tauc gap 13% low and 23% (31 cases, and 1 with no value). Over amorphous materials of all sorts, they were 1% high and 2% for 50 bond lengths, and 1% high and 13% for 53 coordination numbers. No formation energy or thermal conductivity was compared.", "properties": {"density": {"bar": "met", "least_change_taken_as_resolved": "12%"}, "Young's modulus": {"bar": "missed, with an error in a change of 21% (23% among films), against a bar of 11% and 64% for predicting no change", "least_change_taken_as_resolved": "26%"}, "refractive index": {"bar": "missed, with an error in a change of 4.1% among films, against a bar of 3.5% and 19% for predicting no change", "least_change_taken_as_resolved": "7%"}, "dielectric constant κ": {"bar": "missed, with an error in a change of 37% (45% among films), against a bar of 15% and 90% for predicting no change", "least_change_taken_as_resolved": "57%"}, "Tauc gap": {"bar": "missed, with an error in a change of 23%, against a bar of 9% and 39% for predicting no change", "least_change_taken_as_resolved": "26%"}, "mean bond length": {"bar": "missed, with an error in a change of 2.7% among films, against a bar of 2% and 22% for predicting no change", "least_change_taken_as_resolved": "4%"}, "mean coordination number": {"bar": "missed, with an error in a change of 13% (15% among films), against a bar of 10% and 69% for predicting no change", "least_change_taken_as_resolved": "17%"}}}, "density_g_per_cm3": {"mean": 4.839, "standard_error": 0.056, "cells": 6}, "youngs_modulus_gpa": {"mean": 87.326, "standard_error": 3.756, "cells": 5}, "refractive_index": {"mean": 2.189, "standard_error": 0.008, "cells": 4}, "static_dielectric_constant": {"mean": 25.774, "standard_error": 1.4, "cells": 4}, "tauc_gap_ev": {"mean": 4.297, "standard_error": 0.037, "cells": 4}, "mean_coordination": {"mean": 6.062, "standard_error": 0.058, "cells": 6}, "mean_bond_length_angstrom": {"mean": 2.108, "standard_error": 0.009, "cells": 6}, "formation_energy_ev_per_atom": {"mean": -3.191, "standard_error": 0.011, "cells": 6}, "reuss_lower_bound_on_youngs_modulus_gpa": 76.672, "neighbours": {"La": {"O": {"number": 7.786, "median_distance_angstrom": 2.502}}, "Nb": {"O": {"number": 5.724, "median_distance_angstrom": 1.974}}, "O": {"La": {"number": 0.794, "median_distance_angstrom": 2.502}, "Nb": {"number": 1.362, "median_distance_angstrom": 1.974}, "Ti": {"number": 0.67, "median_distance_angstrom": 1.914}}, "Ti": {"O": {"number": 5.308, "median_distance_angstrom": 1.914}}}, "spectrum": {"note": "Near and below the gap it includes the defect states that so fast a quench leaves.", "photon_energy_ev": [3.3, 3.8, 4.3, 4.8, 5.3, 5.8, 6.3, 6.8, 7.3], "epsilon_2": [0.0, 0.0, 0.035, 0.966, 3.316, 4.995, 5.597, 5.55, 5.324]}, "notes_on_the_results": {"remarks": ["Cell 4 gave no elastic constants. They came out unstable, which this method's noise can cause.", "HSE06's highest filled and lowest empty levels at Γ, which may be a defect's, lie 4.24, 4.00, 4.39, 4.28 eV apart in the cells. It puts the six levels on each side of the gap 1.11 eV further apart, on average, than r²SCAN does.", "Tauc's line is fitted to the cells' mean r²SCAN spectrum of independent electrons, raised by that much, where α is 30,000 to 200,000 cm⁻¹. α first reaches 10,000 cm⁻¹ at 4.45 eV and 100,000 cm⁻¹ at 4.85 eV.", "The cells' own indices are 2.210, 2.183, 2.170, 2.193, and those cells' mean density is 4.789 g/cm³."]}, "run_times": ["melt and quench on the learned potential PET-MAD-S 1.6 (with VASP's single points, to correct its pressure), 6 runs (98 to 104 atoms): 8,110 to 8,867 s each on 4 vCPUs (AMD EPYC).", "r²SCAN+rVV10 relaxation in VASP, 6 runs (98 to 104 atoms): 389 to 2,774 s each on 16 vCPUs (AMD EPYC, Intel Xeon).", "r²SCAN response to a field in VASP, 4 runs (98 to 104 atoms): 3,684 to 5,912 s each on 16 vCPUs (AMD EPYC, Intel Xeon).", "r²SCAN response to a field in VASP (again, by damped steps, as the Born charges had missed their sum rule), 4 runs (98 to 104 atoms): 3,145 to 7,199 s each on 16 vCPUs (AMD EPYC, Intel Xeon).", "r²SCAN+rVV10 force constants in VASP, 4 runs (98 to 104 atoms): 823 to 1,535 s each on 16 vCPUs (AMD EPYC, Intel Xeon).", "r²SCAN+rVV10 elastic constants in VASP, 5 runs (98 to 104 atoms): 1,203 to 3,418 s each on 16 vCPUs (AMD EPYC, Intel Xeon).", "HSE06 levels in VASP, 4 runs (98 to 104 atoms): 333 to 599 s each on 16 vCPUs (AMD EPYC, Intel Xeon).", "r²SCAN optical spectrum in VASP, 4 runs (98 to 104 atoms): 897 to 1,058 s each on 16 vCPUs (AMD EPYC, Intel Xeon).", "r²SCAN+rVV10 elastic constants in VASP, with no result: 1,438 s on 16 vCPUs (Intel Xeon)."]}